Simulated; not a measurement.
{"formula": "KAu5", "space_group": "P6/mmm", "property": "relaxed structure and formation energy", "method": {"name": "r²SCAN", "program": "dft", "known_error": "On alloys and other crystals with few anions or none in our tests, it missed measured formation enthalpies by 0.05 eV per atom and volumes by 1.5% on average. Its competing phases and elements may have used one too. Put on one zero, their energies agreed within 0.13 meV per atom in nine of ten, but about one magnetic run in fifty ended in another state."}, "notes": ["A learned potential took the relaxation's first steps, and DFT finished it. No distortion of lower symmetry was looked for, except any that an order of spins or orbitals brings, so the crystal may be unstable against one.", "The values with spin–orbit coupling rest on a further run, with no atom moved. All the others leave it out.", "The hull is built from a list of measured and predicted phases of these elements, in the same method. Most of those were relaxed by a learned potential and then loosely by DFT, which in a few left the potential's cell as it was.", "In our tests the cohesive energies of 22 transition metals missed by 0.4 eV per atom on average, and a compound carries its elements' errors in proportion.", "The states at the Fermi level are averaged over about 0.1 eV.", "A label such as Au1 counts that element's sites, in the structure's order.", "The formation energy is relative to bcc K and fcc Au.", "Our list of phases has no other structure of this formula, so none was compared."], "structure": {"cell": {"a": 5.739, "c": 4.498}, "sites": [["K", "1a", 0, 0, 0], ["Au", "2c", "1/3", "2/3", 0], ["Au", "3g", 0.5, 0, 0.5]], "relaxed_in": "r²SCAN", "before_relaxation": {"source": "a measured one from the Crystallography Open Database", "space_group": "P6/mmm", "cell": {"a": 5.663, "c": 4.483}, "sites": [["K", "1a", 0, 0, 0], ["Au", "2c", "1/3", "2/3", 0], ["Au", "3g", 0.5, 0, 0.5]]}}, "values": {"formation_energy_eV_per_atom": -0.247, "energy_above_hull_meV_per_atom": 0, "cohesive_energy_eV_per_atom": 3.24, "band_gap_eV": 0.0, "states_at_fermi_level_per_eV_per_atom": 0.22, "unenhanced_sommerfeld_coefficient_mJ_per_K2_per_mol_of_atoms": 0.52, "density_g_per_cm3": 13.25, "volume_Å3_per_atom": 21.39, "magnetic_order": "none", "formation_energy_with_spin_orbit_eV_per_atom": -0.244, "band_gap_with_spin_orbit_eV": 0.0, "states_at_fermi_level_with_spin_orbit_per_eV_per_atom": 0.23, "dimensions_of_bonding": 3, "is_polar": false, "nearest_neighbours_Å": {"Au–Au": 2.79, "K–Au": 3.31}, "neighbours": {"K": "18 Au (6 at 3.31 and 12 at 3.65 Å)", "Au1": "9 Au (6 at 2.79 and 3 at 3.31 Å) and 3 K at 3.31 Å", "Au2": "8 Au (4 at 2.79 and 4 at 2.87 Å) and 4 K at 3.65 Å [icosahedron]"}, "lowest_mixture_of_other_formulas": [{"formula": "K2Au7", "space_group": "R-3m", "share_of_atoms": 0.75, "formation_energy_eV_per_atom": -0.272, "structure_is_from": "Alexandria"}, {"formula": "Au", "share_of_atoms": 0.25}], "energy_above_that_mixture_meV_per_atom": -43}, "measured": ["Measured at an unlisted temperature: a = 5.663 Å and c = 4.483 Å (Zachwieja, Journal of Alloys and Compounds, 1993; COD 1510565). The relaxed volume is 3.0% larger.", "Measured: volume 20.75 Å³/atom (diffraction)."], "notes_on_the_results": {"notes": ["The relaxed crystal is itself among the listed phases, one from the Materials Project, and the Materials Project or the COD lists a sample in its space group.", "No lower state came from starting with parallel spins."]}, "run_times": {"relaxation_and_ground_state": ["r²SCAN single point, 5 runs (6 atoms): from 5 s (288 k-points, light settings) to 12 s (288 k-points, spin-polarised, light settings) on 4 vCPUs (AMD EPYC), summing to 45 s.", "r²SCAN relaxation (6 atoms, 392 k-points, 5 steps): 12 s on 4 vCPUs (AMD EPYC).", "r²SCAN single point with band energies (6 atoms, 441 k-points, bands at 166 k-points): 15 s on 4 vCPUs (AMD EPYC).", "r²SCAN single point with density of states (6 atoms, 175 k-points, 1,400-point k-mesh for the density of states): 13 s on 4 vCPUs (AMD EPYC).", "r²SCAN+SOC single point with density of states (6 atoms, 175 k-points, 1,400-point k-mesh for the density of states): 11 s on 16 vCPUs (AMD EPYC).", "Together these used 8.6 vCPU-minutes."]}}